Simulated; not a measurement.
{"formula": "Cu3NbSe2S2", "space_group": "Cmm2", "property": "point defect", "of": {"defect": "F on Se's site"}, "method": {"name": "HSE06 supercell at one k-point, with the atoms held where r²SCAN left them after a search in PBEsol, and corrected for its size", "program": "VASP 6.6.1, with our DFT code for the band gap and the permittivities, and pydefect 0.10.1 for the correction"}, "notes": ["Charges from +1 to −1 were calculated, in a supercell of 48 atoms whose images lie 9.8 Å apart. There, at one mean-value k-point, away from Γ, VASP relaxed twelve defect structures with PBEsol, and then, with r²SCAN, the best at each charge that the defect held. A relaxation stops, often at its first step in the second functional, once it is predicted to gain under 4 meV more in the first or 8 meV in the second, and that gain is counted. One that runs out of steps may have up to 50 meV left. The size correction (after Kumagai and Oba) uses a static permittivity of 6.8 to 6.9 by axis.", "Only the nearest neighbours are listed, so longer bonds may be left out.", "The remaining notes are on the crystal's structure and ground state.", "r²SCAN puts Cu's and Ag's filled d levels too high, so such a compound's gap is typically 0.6 to 1.1 eV too narrow, and can close."], "structure": {"cell": {"a": 7.763, "b": 8.004, "c": 5.568}, "sites": [["Cu", "2a", 0, 0, 0], ["Cu", "4c", 0.25, 0.25, 0.4815], ["Nb", "2a", 0, 0, 0.4952], ["Se", "4d", 0.2585, 0, 0.7445], ["S", "4e", 0, 0.2344, 0.2519]], "relaxed_in": "r²SCAN", "starting_structure": "a calculated one from the Materials Project"}, "values": {"host_band_gap_eV": 2.32, "stable_charges": [1, 0], "transition_levels": [{"charges": "+1/0", "above_valence_band_eV": 1.43, "below_conduction_band_eV": 0.89}]}, "ground_state": {"method": "r²SCAN", "program": "our DFT code", "energy_above_hull_meV_per_atom": 0, "magnetic_order": "none"}, "notes_on_the_results": {"notes": ["VASP then ran HSE06 on three of the defect's structures and on the perfect cell, with the atoms held. Those are the states that were stable in r²SCAN or might become so, and the hybrid hasn't tested any other charge. The valence-band top is the perfect cell's highest level, moved by r²SCAN's step from its k-point to the true top, and the gap of 2.3 eV is HSE06's by our DFT code.", "As the Fermi level rises through the gap, the defect's charge goes from +1 to 0. (+1/0) lies 1.43 eV above the valence-band top and 0.89 eV below the conduction-band bottom. No negative state was found to be stable in the gap (though the crossing (0/−1) lies only 0.13 eV inside the conduction band).", "Counting from the valence-band top, the study from r²SCAN's energies, in the same gap, has (+1/0) at 1.52 eV; (0/−1) at 2.26 eV.", "At a charge of +1, it has 1 Nb at 1.93 Å and 1 Cu at 2.64 Å, where Se had 1 Nb at 2.44 Å and 3 Cu at 2.47 Å (of which 2 Cu are now 2.92 to 2.97 Å away), and lies 0.5 Å off the site. At a charge of 0, with one unpaired electron and 84% of the atoms' spin on one Nb, it has 1 Nb at 1.98 Å and 1 Cu at 2.41 Å, where Se had 1 Nb at 2.44 Å and 3 Cu at 2.47 Å (of which 2 Cu are now 2.88 to 3.28 Å away), and lies 0.6 Å off the site."], "on_the_method": {"known_error": "Twenty donors' levels were 0.13 eV from measured ones on average, but the eight deeper than 0.1 eV were 0.3 off and the worst 1.2."}}, "run_times": {"this_property": ["Our DFT code, r²SCAN single point (8 atoms, 48 k-points): 9 s on 4 vCPUs (AMD EPYC).", "Our DFT code, HSE06 single point with band energies (8 atoms, 54 k-points, bands at 7 k-points): 76 s on 16 vCPUs (AMD EPYC).", "Our DFT code, r²SCAN single point with band energies (8 atoms, 108 k-points, bands at 4 k-points): 10 s on 4 vCPUs (AMD EPYC).", "Our DFT code, r²SCAN DFPT Γ-point phonons, permittivity and Born charges with their ground state (8 atoms, 96 k-points, further k-points of its own for the field's response): 42 s on 16 vCPUs (AMD EPYC).", "pydefect, finite-size charge corrections, 13 runs: 2 to 3 s each on 4 vCPUs (AMD EPYC), summing to 29 s.", "Its runs, timed or not, include those on the perfect crystal, and the semilocal search for the defect's structures."]}}